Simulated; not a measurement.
{"formula": "Ca2Pd4Ge3", "space_group": "Cmce", "property": "band gap", "method": {"name": "HSE06, without phonons or spin–orbit coupling", "program": "dft", "known_error": "In our tests HSE06 closed several narrow gaps, of up to 0.3 eV, and an optical one of 0.75 eV. A zero can also be false where the real crystal has a lower symmetry."}, "structure": {"cell": {"a": 5.694, "b": 15.198, "c": 7.478}, "sites": [["Ca", "8f", 0, 0.1037, 0.4078], ["Pd", "8e", 0.25, 0.4309, 0.25], ["Pd", "8f", 0, 0.1789, 0.0139], ["Ge", "4a", 0, 0, 0], ["Ge", "8e", 0.25, 0.2633, 0.25]], "relaxed_in": "r²SCAN", "starting_structure": "a calculated one from the Alexandria database"}, "values": {"band_gap_eV": 0.0}, "ground_state": {"method": "r²SCAN", "program": "dft", "energy_above_hull_meV_per_atom": 52, "band_gap_eV": 0.0, "magnetic_order": "none"}, "run_times": {"this_property": ["HSE06 single point with band energies (18 atoms, 48 k-points, bands at 10 k-points): 1.8 min on 16 vCPUs (Intel Xeon)."]}}